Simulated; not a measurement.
{"formula": "Fe2NiB2", "space_group": "P4/mbm", "property": "plasma frequency and Fermi velocity", "method": {"name": "r²SCAN", "program": "The DFT code and BoltzTraP2 26.3.1", "known_error": "In our tests on 28 metals, its plasma frequencies missed the measured ones by 13% in the median and were mostly too high, most of all in the magnets Fe and FeSn, at 1.7 and 2.6 times the measured."}, "notes": ["BoltzTraP2 interpolated the bands from 236 irreducible k-points. The sums over the Fermi surface are at 300 K, without spin–orbit coupling. The plasma frequency is Drude's, unscreened. All electrons are taken to have one mean free path λ, which isn't calculated. Correlations that make electrons heavier are left out.", "These are the figures of the magnetic order that is given, and can change much with that order.", "The remaining notes are on the crystal's structure and ground state.", "r²SCAN puts the magnetic metals Cr, Fe and Co too low in energy beside many of their compounds, so one that has been made can seem unstable, most of all where that element is among its competing phases.", "r²SCAN can give a metal moments that are too large, or that the real one lacks, and can choose the wrong order."], "structure": {"cell": {"a": 5.38, "c": 2.972}, "sites": [["Fe", "4g", 0.1738, 0.6738, 0], ["Ni", "2b", 0, 0, 0.5], ["B", "4h", 0.3824, 0.8824, 0.5]], "relaxed_in": "r²SCAN", "starting_structure": "a calculated one from the Alexandria database"}, "values": {"plasma_frequency_eV": 4.27, "rms_fermi_velocity_1e5_m_per_s": 3.77, "resistivity_times_mean_free_path_1e-16_ohm_m2": 11.8, "lowest_plasma_frequency_eV": 3.98, "highest_plasma_frequency_eV": 4.81, "resistivity_times_mean_free_path_along_best_axis_1e-16_ohm_m2": 9.1, "resistivity_times_mean_free_path_along_worst_axis_1e-16_ohm_m2": 13.9, "spin_polarisation_of_current_percent": 56}, "ground_state": {"method": "r²SCAN", "program": "dft", "energy_above_hull_meV_per_atom": 40, "magnetic_order": "ferromagnetic"}, "notes_on_the_results": {"notes": ["The plasma frequency is 3.98 eV in the ab plane and 4.81 along c, with a root mean square of 4.27.", "The resistivity times λ is 13.9 × 10⁻¹⁶ Ω m² in the ab plane and 9.10 along c, with a harmonic mean of 11.8.", "The mean plasma frequency is 3.78 eV for the majority spin and 2.00 eV for the minority spin, which add in squares. In these sums the two spins have 0.17 and 0.26 states per eV and atom, with root-mean-square velocities of 5.32 and 2.26 × 10⁵ m/s. With one relaxation time, the current's spin polarisation is 56%, in favour of the majority spin."]}, "run_times": {"this_property": ["r²SCAN single point with band energies, 3 runs (10 atoms, 1,176 k-points, spin-polarised): from 11 s (bands at 236 k-points) to 24 s (bands at 96 k-points) on 16 vCPUs, summing to 53 s.", "BoltzTraP2, band interpolation and Boltzmann transport, 2 runs (10 atoms, 13 bands): 9 s (96 irreducible k-points) and 10 s (236 irreducible k-points) on 4 vCPUs (AMD EPYC).", "Together these used 15 vCPU-minutes."]}}